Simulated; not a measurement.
{"formula": "NaTm(SO4)2", "space_group": "P2_1/m", "property": "dielectric response", "method": {"name": "r²SCAN perturbation theory, at 0 K", "program": "our DFT code", "known_error": "In our tests against measurements, in r²SCAN, electronic permittivities of main-group and closed-shell compounds were typically 4% too high (65 crystals), and static ones under 20 were 4% off (85, mostly measured at room temperature); in oxides with 4f in the core, three electronic ones were within 7% and four static ones under 30 were 1 to 22% off."}, "notes": ["The indices and the reflectance, at normal incidence, hold well below the gap and above the vibrations, and the polarisability is by Clausius and Mossotti's relation. A single permittivity is a mean over directions, and the single index and the reflectance follow from the mean electronic permittivity. The principal indices are listed lowest first, and the birefringence is their spread.", "Tensors have x along a and y in the plane of a and b, and a Born tensor is that of the atom at its site's listed position, with a row for each direction of the field. An element's sites are numbered in the structure's order.", "The listed frequencies are harmonic, at Γ and transverse, with each degenerate set given once. Stability away from Γ wasn't calculated.", "The remaining notes are on the crystal's structure and ground state.", "Tm is calculated as trivalent, with its 4f electrons held in the core, so their moment and levels are left out. Its PAW file is pslibrary's, regenerated with an added f projector that was set by agreement with VASP.", "Tm's empty 4f level may really lie below the conduction band, and narrow the gap.", "The gap in r²SCAN is usually too narrow, unless a real 4f level lies inside it."], "values": {"static_permittivity": 7.17, "electronic_permittivity": 2.59, "ionic_permittivity": 4.58, "refractive_index": 1.61, "principal_refractive_indices": [1.586, 1.591, 1.647], "birefringence": 0.061, "reflectance_below_the_gap": 0.054, "electronic_polarisability_Å3_per_formula_unit": 12.3, "static_permittivity_tensor": [[7.7, 0, 0.5], [0, 5.74, 0], [0.5, 0, 8.07]], "electronic_permittivity_tensor": [[2.62, 0, 0.09], [0, 2.52, 0], [0.09, 0, 2.62]], "born_charges_e": [{"site": "Na", "mean": 1.18, "tensor": [[1.12, 0, 0.06], [0, 1.17, 0], [0.05, 0, 1.25]]}, {"site": "Tm", "mean": 3.82, "tensor": [[3.95, 0, 0.28], [0, 3.68, 0], [0.28, 0, 3.82]]}, {"site": "S1", "mean": 3.77, "tensor": [[3.45, 0, 0], [0, 4.27, 0], [0.5, 0, 3.6]]}, {"site": "S2", "mean": 3.48, "tensor": [[3.96, 0, 0.34], [0, 2.78, 0], [-0.08, 0, 3.69]]}, {"site": "O1", "mean": -1.46, "tensor": [[-2.06, 0, -0.34], [0, -0.99, 0], [-0.39, 0, -1.33]]}, {"site": "O2", "mean": -1.61, "tensor": [[-2.57, 0, 0.74], [0, -0.77, 0], [0.59, 0, -1.5]]}, {"site": "O3", "mean": -1.31, "tensor": [[-1.04, 0, 0.04], [0, -0.8, 0], [0.17, 0, -2.08]]}, {"site": "O4", "mean": -1.58, "tensor": [[-1.78, 0, 0.51], [0, -0.94, 0], [0.46, 0, -2.04]]}, {"site": "O5", "mean": -1.49, "tensor": [[-1.48, -0.25, -0.58], [-0.24, -1.52, -0.24], [-0.47, -0.13, -1.47]]}, {"site": "O6", "mean": -1.65, "tensor": [[-1.03, -0.38, -0.23], [-0.52, -2.68, -0.68], [-0.32, -0.67, -1.23]]}], "infrared_active_frequencies_cm-1": [85, 107, 128, 131, 131, 158, 171, 183, 186, 209, 224, 228, 246, 263, 307, 409, 426, 490, 520, 578, 596, 596, 597, 660, 681, 1007, 1015, 1069, 1087, 1092, 1146, 1183, 1291], "permittivity_that_each_adds": [0.05, 0.9, 0.54, 0.0, 0.2, 0.42, 0.06, 0.23, 0.57, 0.46, 0.09, 0.02, 0.21, 0.07, 0.06, 0.0, 0.0, 0.01, 0.02, 0.03, 0.04, 0.01, 0.01, 0.05, 0.04, 0.01, 0.01, 0.1, 0.02, 0.14, 0.08, 0.11, 0.02], "other_optical_frequencies_cm-1": [55, 71, 85, 93, 115, 128, 130, 148, 150, 156, 169, 173, 209, 214, 236, 239, 271, 310, 405, 408, 470, 511, 596, 599, 606, 617, 662, 693, 1007, 1014, 1068, 1082, 1086, 1136, 1166, 1238], "highest_polar_longitudinal_frequency_cm-1": 1315}, "structure": {"cell": {"a": 4.629, "b": 6.806, "c": 9.547, "beta": 97.4}, "sites": [["Na", "2e", 0.1234, 0.25, 0.3499], ["Tm", "2e", 0.1455, 0.25, 0.8215], ["S", "2e", 0.6367, 0.25, 0.0719], ["S", "2e", 0.6604, 0.25, 0.5938], ["O", "2e", 0.3153, 0.25, 0.0606], ["O", "2e", 0.3544, 0.25, 0.625], ["O", "2e", 0.6632, 0.25, 0.4423], ["O", "2e", 0.7056, 0.25, 0.9228], ["O", "4f", 0.1823, 0.5787, 0.3349], ["O", "4f", 0.24, 0.5749, 0.8527]], "relaxed_in": "r²SCAN", "starting_structure": "a calculated one from the Materials Project"}, "ground_state": {"method": "r²SCAN", "program": "our DFT code", "energy_above_hull_meV_per_atom": 0, "magnetic_order_without_4f_moments": "none"}, "notes_on_the_results": {"notes": ["Of the 4.58 that the ions add to the mean permittivity, 0.90 comes from the vibration at 107 cm⁻¹ (kinetic energy 76% Na and 16% O), 0.57 from that at 186 cm⁻¹ (59% O, 20% Tm and 14% S) and 0.54 from that at 128 cm⁻¹ (57% Na, 30% O and 12% S). The polar vibrations' mean frequency, weighted by what each adds and taken over inverse squares, is 157 cm⁻¹.", "The lowest optical vibration's kinetic energy is 48% Tm, 29% O and 15% S, and the highest one's 55% O and 45% S.", "The structure's symmetry forbids piezoelectricity.", "The remaining notes are on the crystal's structure and ground state.", "An estimate puts this formula's other structure higher. It rests on a stored DFT result in VASP's r²SCAN, shifted by a fit to the scale of our DFT code's r²SCAN. Only the shift depends on a structure that a learned potential relaxed."]}, "run_times": {"this_property": ["Our DFT code, r²SCAN DFPT Γ-point phonons, permittivity and Born charges with their ground state (24 atoms, 30 k-points): 9.6 min on 16 vCPUs (Intel Xeon)."]}}